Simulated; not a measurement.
{"formula": "Ta2PtSe4S2", "space_group": "C2/m", "property": "optical response and colour of a metal", "method": {"name": "r²SCAN+rVV10", "program": "dft", "known_error": "In our tests on 21 metals, its reflectance near 633 nm missed the measured one by 4 percentage points in the median, but by 19 to 28 in copper, TiN and AuAl₂, and in an earlier test by 38 in VN."}, "notes": ["The spectrum is that of independent particles, without local fields or spin–orbit coupling. The free electrons' damping isn't calculated, but taken as 0.1 eV. The transitions between bands are smeared by 0.1 eV, and their lifetimes, which would smooth peaks and dips, are left out.", "A reflectance is a flat surface's at normal incidence, and the colour is that of its mirror reflection in daylight. They and ε are means over polarisations. The film is free-standing and has that mean ε, and the sunlight is AM1.5G. The sphere is far smaller than the wavelength, and a value for a range is a mean over photon energy.", "The lowest plasmon is taken as the first energy at which ε₁ rises through zero with an ε₂ under 2, or under 5 if that zero is sharp. The strongest peak of energy loss can lie far higher. Over 8 eV ε₁ often grazes zero, so the plasmon can be many eV wide, and another zero could have counted. Its energy hasn't been tested against measurement."], "caution": "Some of these results are doubtful; see the notes after them.", "structure": {"cell": {"a": 12.546, "b": 3.358, "c": 10.329, "beta": 117.07}, "sites": [["Pt", "2a", 0, 0, 0], ["Ta", "4i", 0.3157, 0, 0.7015], ["Se", "4i", 0.0085, 0, 0.2424], ["Se", "4i", 0.2191, 0, 0.1284], ["S", "4i", 0.3314, 0, 0.4589]], "relaxed_in": "r²SCAN+rVV10", "starting_structure": "a calculated one from the Open Quantum Materials Database"}, "values": {"unscreened_plasma_energy_of_free_electrons_eV": 2.07, "least_unscreened_plasma_energy_over_polarisations_eV": 0.25, "polarisation_of_plasmon_and_onset": "in the direction in which the crystal conducts best", "lowest_plasmon_eV": 21.02, "interband_onset_eV": null, "reflectance_percent": {"450 nm": 35, "550 nm": 34, "633 nm": 33, "650 nm": 32}, "permittivity_at_633_nm": {"ε1": 12, "ε2": 4.5}, "interband_ε2": {"0.5 eV": 5.8, "0.75 eV": 5.9, "1 eV": 3.1, "1.25 eV": 2.7, "1.5 eV": 4.5, "2 eV": 4.8, "3 eV": 9.0, "5 eV": 10}, "colour_CIELAB": {"L*": 65, "a*": 0, "b*": -1, "C*": 1}, "sunlight_absorbed_by_an_opaque_piece_percent": 66, "daylight_through_a_10_nm_film_percent": 45, "width_of_hyperbolic_range_eV": 0.26, "absorption_of_a_small_sphere_in_water_um2_per_um3": {"400 to 700 nm": 6.9, "700 to 1350 nm": 4.9}, "mean_interband_ε2_from_800_to_2500_nm": 4.2}, "ground_state": {"method": "r²SCAN+rVV10", "program": "dft", "energy_above_hull_meV_per_atom": 14, "magnetic_order": "none"}, "notes_on_the_results": {"notes": ["The free electrons' plasma energy is 2.07 eV (3.5 along b, 0.9 nearly perpendicular to the ab plane and 0.2 at 10° from a). The plasmon is given for light polarised in the direction in which the crystal conducts best. That polarisation's ε₁ first rises through zero at 1.29 eV, but with an ε₂ of 4.1 that is too damped to count as a plasmon. With such a loss a zero counts only if its width is under a fifth of its energy, and this one's width is 0.43 eV. The lowest zero that is sharp, or has little loss, is the plasmon at 21.02 eV.", "Up to 8 eV, the mean ε₂ of the transitions between bands has local peaks of 10 at 3.6 eV, 12 at 4.5 eV and 11 at 5.2 eV. For light polarised in the direction in which the crystal conducts best, the ε₂ of the transitions between bands is already over 1 at 0.3 eV, the lowest energy that is looked at, so no onset is given. A clear window, in which it stays under 1 just above the plasmon, is looked for only where the plasmon lies under 5 eV.", "At 633 nm, depending on the polarisation, the reflectance runs from 29 to 38%, a contrast of 9 points.", "Between 0.5 and 5 eV, a small sphere of it in water absorbs with its most prominent peak at 1.20 eV, where its cross-section for each volume is 7.8 μm² per μm³ and ε is −1.6 + 5.1i for the polarisation that absorbs most. By 5 eV that cross-section has risen further, to 32. The sphere's plasmon needs ε₁ near −3.5 and a small ε₂.", "From 0.3 eV, the lowest energy that is looked at, to 0.56 eV the crystal is hyperbolic: ε₁ is negative for one polarisation and positive for another, and in both larger in size than ε₂. The loss matters least at 0.30 eV, where ε is −99 + 52i along b and 9.0 + 0.98i at 7° from a. Its upper end is set by the negative ε₁, and just beyond it ε is −20 + 21i along b.", "Local fields would change ε most for light polarised perpendicular to its layers. Its free electrons move almost only along one direction. Such a metal often opens a gap by a Peierls distortion, which needs a larger cell or less symmetry than the relaxation allows."]}, "run_times": {"this_property": ["r²SCAN+rVV10 single point with independent-particle optics (9 atoms, 400 k-points, 132 bands, k·p interpolation between the k-points): 42 s on 16 vCPUs (AMD EPYC)."]}}